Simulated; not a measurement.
{"formula": "NaCaRuCl6", "space_group": "P-31c", "property": "band gap", "method": {"name": "HSE06, without phonons or spin–orbit coupling", "program": "dft", "known_error": "In our one test on a magnet of a 4d or 5d metal HSE06's gap was about 2 eV wider than the measured one, and in 44 magnetic insulators of 3d metals it missed by 0.7 eV on average."}, "notes": ["Whether the gap is direct is judged in the zone of the magnetic cell, which is twice as large as the crystal's primitive cell and folds its bands.", "An atomic sphere holds only a third to three quarters of a 4d or 5d ion's spin.", "The remaining notes are on the crystal's structure and ground state.", "r²SCAN+rVV10 can choose the wrong magnetic order, or give one to a crystal that really has none."], "caution": "The crystal's structure or ground state is in some doubt; see the notes after the results.", "values": {"band_gap_eV": 2.18, "gap_type": "indirect, but nearly direct", "least_direct_gap_eV": 2.19, "sizes_of_the_largest_moments_within_atomic_spheres_μB": {"Ru": 0.77}}, "structure": {"cell": {"a": 6.584, "c": 11.617}, "sites": [["Na", "2b", 0, 0, 0], ["Ca", "2c", "1/3", "2/3", 0.25], ["Ru", "2d", "2/3", "1/3", 0.25], ["Cl", "12i", 0.039, 0.3727, 0.631]], "relaxed_in": "r²SCAN+rVV10", "starting_structure": "a calculated one from the Alexandria database"}, "ground_state": {"method": "r²SCAN+rVV10", "program": "dft", "energy_above_hull_meV_per_atom": 35, "band_gap_eV": 0.67, "magnetic_order": "antiferromagnetic", "kind_of_order_is_decided_in_this_method": false}, "notes_on_the_results": {"notes": ["The remaining notes are on the crystal's structure and ground state.", "The magnetic order is undecided, since the lowest states are too close to rank with confidence.", "The gap depends on the order: in r²SCAN+rVV10 and on the same k-points, another state, with a net moment of 1.0 μB per formula unit, has a gap that is 0.17 eV narrower.", "The ground state leaves out spin–orbit coupling, which is strong on Ru, and can change or remove the moments, and with them the order and any gap."]}, "run_times": {"this_property": ["HSE06 single point with band energies (36 atoms, 8 k-points, bands at 4 k-points, spin-polarised): 1.9 min on 32 vCPUs (Intel Xeon)."]}}